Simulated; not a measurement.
{"formula": "PdSe2S4Br2", "space_group": "P-1", "property": "refractive index and optical absorption", "method": {"name": "r²SCAN+rVV10 by independent particles, moved to HSE06's gap, without excitons, local fields, phonons or spin–orbit coupling", "program": "dft", "known_error": "In our tests on 54 crystals with direct gaps over 1.2 eV, it missed the refractive index measured below the gap by 3% on average, while Abbe numbers were about a quarter too high, and absorption near the edge was often only half the measured."}, "notes": ["Local fields would lower the index and the absorption most for light polarised perpendicular to its chains.", "The onsets share the error of HSE06's gap. In our tests on nine compounds of Pd, Pt or Ir without moments, none an oxide, fluoride or chloride, HSE06 missed the measured gap by 0.3 eV on average, either way.", "Coordinates of k are in the reciprocal axes of the conventional cell.", "The remaining notes are on the crystal's structure and ground state.", "In our tests on compounds of Rh, Ir, Pd, Pt or Au with oxygen or a halogen, the gap in r²SCAN+rVV10 was typically 30 to 50% narrower than HSE06's, which may itself be too wide."], "values": {"refractive_index_at_long_wavelengths": 2.57, "electronic_permittivity": 6.6, "refractive_index_at_589_nm": 2.87, "refractive_index_at_589_nm_by_polarisation": {"at 6° from a": 2.49, "at 31° from c": 2.88, "at 55° from b": 3.19}, "birefringence_at_long_wavelengths": 0.549, "birefringence_at_589_nm": 0.698, "abbe_number": null, "onset_of_direct_absorption_at_1_per_μm_eV": 2.33, "onset_above_band_gap_eV": 0.21, "onset_of_direct_absorption_at_10_per_μm_eV": 2.89, "direct_absorption_at_589_nm_per_μm": 0, "efficiency_of_an_ideal_solar_cell_0.5_μm_thick_by_direct_absorption_percent": 15.7}, "structure": {"cell": {"a": 4.314, "b": 7.426, "c": 7.939, "alpha": 64.62, "beta": 83.17, "gamma": 84.92}, "sites": [["Pd", "1a", 0, 0, 0], ["Se", "2i", 0.1887, 0.7357, 0.2769], ["S", "2i", 0.0403, 0.5208, 0.7395], ["S", "2i", 0.1242, 0.2409, 0.4818], ["Br", "2i", 0.3934, 0.8517, 0.8413]], "relaxed_in": "r²SCAN+rVV10", "starting_structure": "a calculated one from the Open Quantum Materials Database"}, "ground_state": {"method": "r²SCAN+rVV10", "program": "dft", "energy_above_hull_meV_per_atom": 35, "magnetic_order": "none"}, "notes_on_the_results": {"notes": ["Every transition is moved up by 0.79 eV, which makes the least direct gap 2.11 eV, as in HSE06. That is also its band gap.", "The transition across r²SCAN+rVV10's least direct gap, at the zone-boundary point k = (0.5, 0.5, 0.5), is forbidden or nearly so: its Kane energy 2|p|²/m is under 0.01 eV. The first transition at that point whose mean Kane energy is 1 eV or more lies 0.73 eV higher.", "Some polarisation reaches 1 per μm at 2.18 eV, and at 2.46 eV all of them do, a spread of 0.28 eV. The first polarisation lies at 36° from a and the last at 30° from c, 79° apart.", "Up to 9 eV, the mean ε₂, smoothed by 0.1 eV, has a peak of 12 at 4.5 eV.", "The mean index rises by 0.3024 from 656 to 486 nm, for an Abbe number of 6.2, which doesn't count, since the crystal absorbs at or near those wavelengths.", "Sunlight (AM1.5G) offers 12.2 mA/cm² above the band gap of 2.11 eV, of which a film 500 nm thick on a mirror, with no reflection at its front, absorbs 9.4. With only the radiative loss of a perfect absorber with that gap, a film's efficiency would be 15.7%."]}, "run_times": {"this_property": ["HSE06 single point with band energies (9 atoms, 72 k-points, bands at 5 k-points): 33 s on 16 vCPUs (Intel Xeon).", "r²SCAN+rVV10 single point with independent-particle optics (9 atoms, 84 k-points, 91 bands, k·p interpolation between the k-points): 77 s on 4 vCPUs (Intel Xeon).", "r²SCAN+rVV10 single point with independent-particle optics (9 atoms, 84 k-points, 1 k-point for the optics, 20 empty bands): 57 s on 4 vCPUs (Intel Xeon).", "Together these used 18 vCPU-minutes."]}}